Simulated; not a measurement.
{"formula": "CsSrGaS3", "space_group": "Cmcm", "property": "spin–orbit splittings at the band edges", "method": {"name": "r²SCAN with spin–orbit coupling", "program": "dft", "known_error": "In our tests on 11 semiconductors with no atom heavier than tellurium, r²SCAN's split-off energies were typically 5% under the measured ones (in Carrier and Wei, arXiv:cond-mat/0403409), while its gaps are usually too narrow, and its spin splittings have had only one test against measurement (Sakano et al., arXiv:1205.3005)."}, "notes": ["The bands, and so the gap, were made self-consistent with spin–orbit coupling, with no atom moved.", "The crystal has an inversion, which with time reversal keeps every level twofold, so no band's spins are split.", "The remaining notes are on the crystal's structure and ground state.", "The gap in r²SCAN+rVV10 is typically 20 to 30% too narrow, by our tests."], "values": {"r²SCAN_gap_without_the_coupling_eV": 2.17, "r²SCAN_gap_with_the_coupling_eV": 2.16, "valence_top_at": "Γ", "conduction_bottom_at": "Γ", "valence_spin_splitting_meV": 0, "valence_spin_splitting_coefficient_α_eV_Å": 0, "conduction_spin_splitting_meV": 0, "conduction_spin_splitting_coefficient_α_eV_Å": 0}, "structure": {"cell": {"a": 4.076, "b": 15.369, "c": 11.512}, "sites": [["Cs", "4c", 0, 0.2667, 0.25], ["Sr", "4a", 0, 0, 0], ["Ga", "4c", 0, 0.55, 0.25], ["S", "4c", 0, 0.9574, 0.25], ["S", "8f", 0, 0.3765, 0.5838]], "relaxed_in": "r²SCAN+rVV10", "starting_structure": "a calculated one from the Open Quantum Materials Database"}, "ground_state": {"method": "r²SCAN+rVV10", "program": "dft", "energy_above_hull_meV_per_atom": 82, "magnetic_order": "none"}, "notes_on_the_results": {"notes": ["Without the coupling, neither edge is a threefold level that lies clear of the other bands, so no split-off energy is given."]}, "run_times": {"this_property": ["r²SCAN single point, 2 runs (12 atoms): 6 s (24 k-points) and 11 s (120 k-points) on 4 vCPUs (Intel Xeon).", "r²SCAN single point with band energies (12 atoms, 24 k-points, bands at 56 k-points): 10 s on 16 vCPUs (Intel Xeon).", "r²SCAN single point with band energies (12 atoms, 24 k-points, bands at 4 k-points): 7 s on 4 vCPUs (Intel Xeon).", "r²SCAN+SOC single point with band energies (12 atoms, 24 k-points, with a search for the band edges over many further k-points): 18 s on 16 vCPUs (Intel Xeon).", "Together these used 9.1 vCPU-minutes."]}}